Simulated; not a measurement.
{"formula": "InTi2F8", "space_group": "Immm", "property": "relaxed structure and formation energy", "method": {"name": "r²SCAN+U (U = 1.4 eV on Ti)", "program": "dft", "known_error": "On oxides and halides with a U in our tests, it missed measured formation enthalpies by 0.03 eV per atom and volumes by 1% on average. Its competing phases and elements may have used one too. Put on one zero, their energies agreed within 0.13 meV per atom in nine of ten, but about one magnetic run in fifty ended in another state."}, "notes": ["A learned potential took the relaxation's first steps, and DFT finished it. No distortion of lower symmetry was looked for, except any that an order of spins or orbitals brings, so the crystal may be unstable against one.", "The hull is built from a list of measured and predicted phases of these elements, in the same method. Most of those were relaxed by a learned potential and then loosely by DFT, which in a few left the potential's cell as it was.", "The energies of the metals with a U, and of O₂, F₂ and Cl₂, each have a shift that is fitted to measured formation enthalpies.", "In our tests on fluorides of Cr and Co, the method favoured the metal's higher valence by about 0.2 eV per metal atom, which bears on the energy above the hull.", "The states at the Fermi level are averaged over about 0.1 eV.", "A label such as F1 counts that element's sites, in the structure's order.", "The formation energy is relative to tetragonal In, Ti's fitted energy and F₂'s fitted energy.", "Our list of phases has no other structure of this formula, so none was compared.", "r²SCAN+U can choose the wrong magnetic order, or give one to a crystal that really has none.", "A U can give moments to a compound with one d electron that really has none, as it does the metal SrVO₃, and VO₂, whose ions really pair.", "With a U, an order of the d orbitals can distort a crystal far more than it really does."], "caution": "Some of these results are doubtful; see the notes after them.", "structure": {"cell": {"a": 3.923, "b": 5.933, "c": 15.789}, "sites": [["In", "2a", 0, 0, 0], ["Ti", "4i", 0, 0, 0.3409], ["F", "4i", 0, 0, 0.2272], ["F", "4j", 0.5, 0, 0.3417], ["F", "8l", 0, 0.2505, 0.4083]], "relaxed_in": "r²SCAN+U (U = 1.4 eV on Ti)", "before_relaxation": {"source": "a calculated one from the Alexandria database", "space_group": "P-3m1", "cell": {"a": 7.65, "c": 3.954}, "sites": [["In", "1a", 0, 0, 0], ["Ti", "2d", "1/3", "2/3", 0.2554], ["F", "2d", "1/3", "2/3", 0.7552], ["F", "6i", 0.1953, 0.8047, 0.2553]]}}, "values": {"formation_energy_eV_per_atom": -3.222, "energy_above_hull_meV_per_atom": 141, "band_gap_eV": 0.0, "states_at_fermi_level_per_eV_per_atom": 0.16, "unenhanced_sommerfeld_coefficient_mJ_per_K2_per_mol_of_atoms": 0.38, "density_g_per_cm3": 3.28, "volume_Å3_per_atom": 16.71, "magnetic_order": "ferromagnetic", "kind_of_order_is_decided_in_this_method": false, "net_moment_μB_per_formula_unit": 1.0, "dimensions_of_bonding": 2, "is_polar": false, "nearest_neighbours_Å": {"Ti–F": 1.79, "In–F": 2.85}, "neighbours": {"In": "8 F at 2.85 Å [distorted InF₈ cube]", "Ti": "5 F (1 at 1.79, 2 at 1.83 and 2 at 1.96 Å) [TiF₅ trigonal bipyramid]", "F1": "1 Ti at 1.79 Å", "F2": "2 Ti at 1.96 Å (179° apart)", "F3": "1 Ti at 1.83 Å and 2 In at 2.85 Å"}, "shortest_distances_of_other_pairs_Å": {"In–In": 3.92, "Ti–Ti": 3.92}, "lowest_mixture_of_other_formulas": [{"formula": "TiF3", "space_group": "C2/c", "share_of_atoms": 0.727, "formation_energy_eV_per_atom": -3.682, "structure_is_from": "the Materials Project"}, {"formula": "InF2", "space_group": "C2/c", "share_of_atoms": 0.273, "formation_energy_eV_per_atom": -2.512, "structure_is_from": "Alexandria"}], "energy_above_that_mixture_meV_per_atom": 141}, "notes_on_the_results": {"notes": ["The crystal's relaxation moved far from the starting structure.", "The crystal's relaxation began in space group P-3m1 with 11 atoms in the primitive cell, and didn't keep that symmetry.", "Through its 8 F, In shares faces with 2 In, and corners with 8 Ti. Through its 5 F, Ti shares corners with 4 In and 2 Ti (Ti–F–Ti 179°).", "The strongest bonds, judged by their lengths, form layers, and the shortest contact between those is F–F at 3.16 Å.", "The magnetic order is undecided, since the lowest states are too close to rank with confidence.", "Occupations of the d shells' natural orbitals, out of 1 for each spin, with U = 1.4 eV on Ti: Ti, majority 0.58, 0.21 × 2, 0.17, 0.13 and minority 0.20, 0.19, 0.17, 0.12, 0.09.", "The electrons with a U may settle in several states, and this is the lowest that a search found in this cell. The orbitals with a U have less symmetry than the starting structure, and the atoms were free to follow.", "Its Fermi level lies about 0.4 eV above a gap of about 1.4 eV, with 1 electron between them for every 11 atoms, and about 0.5 eV below a gap of about 0.5 eV, with 1 hole between them for every 11 atoms.", "The crystal comes out as a metal with its U, which suits insulators: a U favours moments, and an order of charges or orbitals that would open a gap can be missed."]}, "run_times": {"relaxation_and_ground_state": ["The learned potential PET-MAD, first guess at the structure, which DFT may not use (11 atoms): 16 s on 4 vCPUs (AMD EPYC).", "r²SCAN+U single point (11 atoms, 45 k-points, spin-polarised): 17 s on 4 vCPUs (AMD EPYC).", "r²SCAN+U search for the lowest filling of the orbitals, 3 runs (11 atoms, spin-polarised, light settings): from 9 s (15 k-points) to 2.0 min (16 k-points) on 4 vCPUs (AMD EPYC), summing to 3.1 min.", "r²SCAN+U single point, 11 runs (11 atoms): from 9 s (32 k-points, spin-polarised, light settings) to 1.9 min (45 k-points, spin-polarised) on 4 vCPUs (AMD EPYC), summing to 6.3 min.", "r²SCAN+U single point, 18 runs (spin-polarised, light settings): from 8 s (11 atoms, 160 k-points) to 19 s (44 atoms, 48 k-points) on 16 vCPUs, summing to 4.0 min.", "r²SCAN+U relaxation, 6 runs (11 atoms, spin-polarised): from 19 s (224 k-points, 4 steps) to 54 s (250 k-points, 15 steps) on 16 vCPUs (AMD EPYC), summing to 3.4 min.", "r²SCAN+U single point with band energies, 2 runs (11 atoms, 504 k-points, spin-polarised): 10 s (bands at 15 k-points) and 36 s (bands at 339 k-points) on 16 vCPUs (AMD EPYC).", "Together these used 2.8 vCPU-hours."]}}